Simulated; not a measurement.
{"formula": "Y5ZnAl4", "space_group": "P4/mmm", "property": "orbital make-up of the electronic states", "method": {"name": "r²SCAN, with Löwdin's projections of the states", "program": "our DFT code", "known_error": "In our tests on 61 crystals, our DFT code and VASP agreed within 0.05 eV on a centre and 1 point on a share nine times in ten, but another choice of orbitals often changes a share by 10 to 60% of itself, and typically moves a centre by 0.1 eV, or by 0.3 for an early metal's d and 0.7 for a metal's p."}, "notes": ["Our DFT code projects the states on free atoms' orbitals, made orthogonal by Löwdin's method, and our own script averages over energy, so counts and shares are approximate.", "A shell's centre is the mean energy of the middle 80% of its filled states, over all its element's atoms, and its marks are the means around their 10% and 90% points. Its count includes its share of the bonds, so a formally empty shell has one too.", "In our tests against measurement (in arXiv:1505.05245 and arXiv:2007.11150), r²SCAN put the d states of Zn and Cd 1.6 to 3.2 eV too high.", "Energies are from the Fermi level, and states are counted down to −17 eV. A shell may have gaps between its marks, so its centre is a mean and needn't be a level. Weight in a distant band can pull a mark far out, and the centre too.", "Densities of states are of both spins, and are converged to about 5%, except beside narrow peaks and in dips. Those at the Fermi level are averaged over about 0.1 eV, so beside a steep edge they take in its tail.", "The rest of the states lies in shells that aren't named, such as most elements' outer s, or in no orbital, as between the atoms. Most metals' empty p shells aren't projected on, so their neighbours' counts and shares take in part of that weight.", "The d shell of Y is wide enough to take in part of the neighbours' states, so its weight in the filled states and at the Fermi level can be too high."], "structure": {"cell": {"a": 3.586, "c": 18.076}, "sites": [["Y", "1a", 0, 0, 0], ["Y", "2g", 0, 0, 0.2008], ["Y", "2g", 0, 0, 0.403], ["Zn", "1d", 0.5, 0.5, 0.5], ["Al", "2h", 0.5, 0.5, 0.1002], ["Al", "2h", 0.5, 0.5, 0.3025]], "relaxed_in": "r²SCAN", "starting_structure": "a calculated one from the Alexandria database"}, "values": {"filled_shells": {"Y 4d": {"electrons_per_atom": 2.3, "centre_eV": -2.0, "lower_mark_eV": -5.0, "upper_mark_eV": -0.3}, "Zn 3d": {"electrons_per_atom": 9.9, "centre_eV": -7.21, "lower_mark_eV": -7.3, "upper_mark_eV": -7.1}, "Al 3p": {"electrons_per_atom": 2.2, "centre_eV": -2.16, "lower_mark_eV": -4.9, "upper_mark_eV": -0.7}}, "states_at_the_fermi_level_per_eV_per_atom": 0.4, "mean_states_per_eV_per_atom_in_ranges_from_the_fermi_level": {"−1.5 to 0 eV": 0.59, "−0.3 to 0 eV": 0.46, "0 to 0.3 eV": 0.36, "0 to 1.5 eV": 0.83}, "shares_at_the_fermi_level_percent": {"Y 4d": 71, "Al 3p": 16, "the rest": 13}, "states_at_the_fermi_level_per_eV_per_atom_of_its_element": {"Y 4d": 0.56, "Zn 3d": 0.015, "Al 3p": 0.16}}, "ground_state": {"method": "r²SCAN", "program": "our DFT code", "energy_above_hull_meV_per_atom": 26, "magnetic_order": "none"}, "notes_on_the_results": {"notes": ["Within 1.5 eV of the Fermi level the density of states, per eV and atom and averaged over about 0.1 eV, is highest (1.50) at +1.10 eV. Within 1.5 eV of the Fermi level it is lowest (0.36) at +0.15 eV."]}, "run_times": {"this_property": ["Our DFT code, r²SCAN single point with density of states (10 atoms, 300 k-points, 1,296-point k-mesh for the density of states): 15 s on 16 vCPUs (AMD EPYC)."]}}